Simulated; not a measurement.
{"formula": "Zr3N4", "space_group": "Pnma", "property": "infrared spectrum", "method": {"name": "r²SCAN, from the harmonic vibrations at Γ and the Born charges", "program": "dft", "known_error": "In our tests of r²SCAN on 200 measured infrared and Raman lines of 41 crystals, half of the frequencies were within 1.6% and nine in ten within 7%, soft ones worst, but no intensity was compared with a measurement."}, "notes": ["By symmetry, the optical modes are 14Ag + 7B1g + 14B2g + 7B3g, seen in Raman spectra alone; 13B1u + 6B2u + 13B3u, seen in infrared spectra alone; and 7Au, seen in neither.", "The lines are at their harmonic, transverse frequencies. Stability away from Γ wasn't calculated. Only some are described one by one, mostly the strongest. Intensities are areas, averaged over directions and for a mole of the formula as it's written. A relative one has the largest as 100, and is null where symmetry forbids the line. Brackets give the direction of the field that is absorbed. Only the main shares of the kinetic energy are given. A line with no motion named may still stretch bonds.", "The remaining notes are on the crystal's structure and ground state.", "The gap in r²SCAN is typically 20 to 30% too narrow, by our tests."], "caution": "Some of these results are doubtful; see the notes after them.", "values": {"infrared_active_lines": 32, "strongest_line_cm-1": 250, "its_intensity_km_per_mol": 4721, "total_intensity_km_per_mol": 16967, "highest_polar_longitudinal_frequency_cm-1": 760, "lines": [{"frequency_cm-1": 61, "symmetry": "B1g", "relative_intensity": null, "raman_active": true, "kinetic_energy": "Zr 94%"}, {"frequency_cm-1": 235, "symmetry": "B3u (∥ a)", "relative_intensity": 18, "raman_active": false, "kinetic_energy": "Zr 71%, N 29%"}, {"frequency_cm-1": 250, "symmetry": "B2u (∥ b)", "relative_intensity": 100, "raman_active": false, "kinetic_energy": "N 87%", "motion": "stretches Zr–N"}, {"frequency_cm-1": 257, "symmetry": "B3u (∥ a)", "relative_intensity": 12, "raman_active": false, "kinetic_energy": "Zr 74%, N 26%"}, {"frequency_cm-1": 311, "symmetry": "B3u (∥ a)", "relative_intensity": 30, "raman_active": false, "kinetic_energy": "Zr 59%, N 41%"}, {"frequency_cm-1": 313, "symmetry": "B1u (∥ c)", "relative_intensity": 83, "raman_active": false, "kinetic_energy": "N 81%, Zr 19%", "motion": "stretches Zr–N"}, {"frequency_cm-1": 468, "symmetry": "B3u (∥ a)", "relative_intensity": 17, "raman_active": false, "kinetic_energy": "N 91%", "motion": "stretches Zr–N"}, {"frequency_cm-1": 529, "symmetry": "B2u (∥ b)", "relative_intensity": 19, "raman_active": false, "kinetic_energy": "N 96%", "motion": "stretches Zr–N"}, {"frequency_cm-1": 647, "symmetry": "B1u (∥ c)", "relative_intensity": 12, "raman_active": false, "kinetic_energy": "N 95%", "motion": "stretches Zr–N"}, {"frequency_cm-1": 780, "symmetry": "B2g", "relative_intensity": null, "raman_active": true, "kinetic_energy": "N 95%", "motion": "stretches Zr–N"}], "all_absorbing_lines_cm-1": [85, 93, 105, 121, 135, 147, 174, 206, 235, 250, 257, 261, 273, 311, 313, 344, 355, 400, 426, 433, 452, 468, 490, 529, 541, 570, 647, 659, 683, 692, 721, 730], "their_relative_intensities": [1, 4, 7, 0, 0, 0, 4, 2, 18, 100, 12, 6, 5, 30, 83, 2, 9, 0, 3, 7, 1, 17, 5, 19, 0, 1, 12, 4, 3, 1, 3, 1]}, "structure": {"cell": {"a": 9.798, "b": 3.282, "c": 10.818}, "sites": [["Zr", "4c", 0.0691, 0.25, 0.1249], ["Zr", "4c", 0.1069, 0.25, 0.5936], ["Zr", "4c", 0.2308, 0.25, 0.8529], ["N", "4c", 0.0059, 0.25, 0.7745], ["N", "4c", 0.2625, 0.25, 0.2151], ["N", "4c", 0.3568, 0.25, 0.4818], ["N", "4c", 0.397, 0.25, 0.9723]], "relaxed_in": "r²SCAN", "starting_structure": "a calculated one from the Materials Project"}, "ground_state": {"method": "r²SCAN", "program": "dft", "energy_above_hull_meV_per_atom": 0, "magnetic_order": "none"}, "notes_on_the_results": {"notes": ["The second strongest line, at 313 cm⁻¹, is 83% as strong as the strongest, so a small error could make them change places.", "The Born charges, as means over directions and each element's atoms, are 5.43 for Zr and −4.07 for N."]}, "run_times": {"this_property": ["r²SCAN DFPT Γ-point phonons, permittivity and Born charges with their ground state (28 atoms, 84 k-points, 576-point k-mesh for the field's response in a reduced basis): 26 min on 16 vCPUs (Intel Xeon)."]}}